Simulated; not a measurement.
{"material": "amorphous Zn₆₁In₃₂Al₇ oxide", "family": "amorphous oxide semiconductors", "design": {"base": "Zn", "second": "Al", "second_percent": 7, "third": "In", "third_percent": 32, "fourth": null, "fourth_percent": 0}, "nominal_atomic_percent": {"Al": 3.19, "In": 14.58, "O": 54.44, "Zn": 27.79}, "method": "The learned potential PET-MAD-S 1.6 cooled 6 melts of about 101 atoms (starting temperature 2800 to 3200 K) at 62 to 210 K/ps, with its pressure corrected to DFT's, to 45% of their starting temperature, and then to 300 K in a few ps. r²SCAN+rVV10 then relaxed each glass's atoms and volume at 0 K. Springs kept the hot anions from pairing. So fast a quench leaves more disorder than a real glass has, and the composition may really crystallise or unmix. VASP then calculated the cells in r²SCAN+rVV10 at one k-point, without spin. A cell counts as relaxed if no force is over 0.15 eV/Å. A learned potential proposes how the ions follow a strain or a field, and directions in which it slides are pinned. That can leave one cell's modulus a fifth too high. The moduli are Voigt's averages, an upper bound. Neighbours are counted within 1.32 times the cation's usual distance to its three nearest anions, and their means are over the cations. The mean bond length averages each kind of bond's median. The formation energy is from the elements' crystals and molecules, whose runs had their own cutoff and k-meshes, with no correction. The electrons' responses are plain r²SCAN's. ε∞ is from our DFT code, by perturbation theory on a 3×3×3 mesh, with the cells as VASP had relaxed them. The ions' part of κ is VASP's, with Born charges from a finite field at one k-point. The spectrum is VASP's, of independent electrons on a 3×3×3 mesh, with the empty bands raised by HSE06's shift. Tauc's line is fitted where α is 30,000 to 200,000 per cm, and no gap is given where it ends well below the cells' lowest transitions. The index is at 633 nm, from our DFT code's ε∞, with that spectrum's dispersion.", "check_against_measurements": {"summary": "Against measurements on dense films and bulk glasses of oxides and oxynitrides, this method's mean error, and its root-mean-square error in a change, were: density 1% low and 5% (45 cases); Young's modulus 18% low and 21% (29 cases); index 1% high and 3% (34 cases); dielectric constant κ 3% low and 37% (76 cases); Tauc gap 13% low and 23% (31 cases, and 1 with no value). Over amorphous materials of all sorts, they were 1% high and 2% for 50 bond lengths, and 1% high and 13% for 53 coordination numbers. No formation energy or thermal conductivity was compared. Those cases had ε∞ from VASP's finite field at one k-point, so the index and κ with our DFT code's ε∞ haven't been compared with measurements.", "properties": {"density": {"bar": "met", "least_change_taken_as_resolved": "12%"}, "Young's modulus": {"bar": "missed, with an error in a change of 21% (23% among films), against a bar of 11% and 64% for predicting no change", "least_change_taken_as_resolved": "26%"}, "refractive index": {"bar": "missed, with an error in a change of 4.1% among films, against a bar of 3.5% and 19% for predicting no change", "least_change_taken_as_resolved": "7%"}, "dielectric constant κ": {"bar": "missed, with an error in a change of 37% (45% among films), against a bar of 15% and 90% for predicting no change", "least_change_taken_as_resolved": "57%"}, "mean bond length": {"bar": "missed, with an error in a change of 2.7% among films, against a bar of 2% and 22% for predicting no change", "least_change_taken_as_resolved": "4%"}, "mean coordination number": {"bar": "missed, with an error in a change of 13% (15% among films), against a bar of 10% and 69% for predicting no change", "least_change_taken_as_resolved": "17%"}}}, "density_g_per_cm3": {"mean": 5.957, "standard_error": 0.038, "cells": 6}, "youngs_modulus_gpa": {"mean": 99.569, "standard_error": 4.487, "cells": 6}, "refractive_index": {"mean": 2.146, "standard_error": 0.015, "cells": 4}, "static_dielectric_constant": {"mean": 13.902, "standard_error": 0.192, "cells": 4}, "mean_coordination": {"mean": 4.621, "standard_error": 0.022, "cells": 6}, "mean_bond_length_angstrom": {"mean": 2.039, "standard_error": 0.002, "cells": 6}, "formation_energy_ev_per_atom": {"mean": -1.746, "standard_error": 0.009, "cells": 6}, "reuss_lower_bound_on_youngs_modulus_gpa": 93.381, "neighbours": {"Al": {"O": {"number": 4.211, "median_distance_angstrom": 1.774}}, "In": {"O": {"number": 5.494, "median_distance_angstrom": 2.156}}, "O": {"Al": {"number": 0.242, "median_distance_angstrom": 1.774}, "In": {"number": 1.477, "median_distance_angstrom": 2.156}, "Zn": {"number": 2.148, "median_distance_angstrom": 1.989}}, "Zn": {"O": {"number": 4.207, "median_distance_angstrom": 1.989}}}, "notes_on_the_results": {"remarks": ["1 of the 6 melts showed Bragg peaks at first, and ended amorphous only when cooled again, faster.", "HSE06's highest filled and lowest empty levels at Γ, which may be a defect's, lie 2.05, 2.20, 2.43, 2.18 eV apart in the cells. It puts the six levels on each side of the gap 1.21 eV further apart, on average, than r²SCAN does.", "No Tauc gap is given, since the fitted line ends below the cells' lowest transitions.", "The cells' own indices are 2.131, 2.178, 2.112, 2.161, and those cells' mean density is 5.955 g/cm³."]}, "run_times": ["r²SCAN response to a field in our DFT code, 4 runs (101 atoms): 27 to 31 s each on one H100."]}